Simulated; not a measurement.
{"formula": "SrMgBi2", "space_group": "P4/nmm", "property": "electric field gradients and quadrupole couplings", "method": {"name": "r²SCAN+rVV10", "program": "dft", "known_error": "In our tests on 74 crystals, 83 quadrupole couplings of various elements lay typically 10% from the measured ones, and within 25% four times in five, though small ones can be far off."}, "notes": ["The gradients are for atoms at rest. Vzz is the tensor's principal value of largest size. A coupling is the size of eQVzz/h, for the isotope's tabulated quadrupole moment Q (Stone, IAEA, INDC(NDS)-0833, 2021, and for Bi arXiv:2503.19488). A site's number counts its element's sites in the structure's order. The gradients are calculated with harder PAW data than usual, which can change the gradients at elements other than Bi by about a tenth.", "Spin–orbit coupling is left out, which can move the gradients at and beside Bi. In our tests it moved some heavy elements' by next to nothing, and Bi's in Bi₂Se₃ by over half."], "caution": "Some of these results are doubtful; see the notes after them.", "structure": {"origin_choice": 2, "cell": {"a": 4.599, "c": 11.947}, "sites": [["Sr", "2c", 0.25, 0.25, 0.2775], ["Mg", "2a", 0.75, 0.25, 0], ["Bi", "2b", 0.75, 0.25, 0.5], ["Bi", "2c", 0.25, 0.25, 0.8438]], "relaxed_in": "r²SCAN+rVV10", "starting_structure": "a calculated one from the Alexandria database"}, "values": {"sites": {"Sr": {"Vzz_1e21_V_per_m2": 0.25, "asymmetry": 0.0, "isotope": "87Sr", "quadrupole_coupling_size_MHz": 1.83, "highest_NQR_line_MHz": 0.306}, "Mg": {"Vzz_1e21_V_per_m2": 0.07, "asymmetry": 0.0, "isotope": "25Mg", "quadrupole_coupling_size_MHz": 0.329, "highest_NQR_line_MHz": 0.099}, "Bi1": {"Vzz_1e21_V_per_m2": -106, "asymmetry": 0.0, "Vzz_axis": "along c", "isotope": "209Bi", "quadrupole_coupling_size_MHz": 1079, "highest_NQR_line_MHz": 180}, "Bi2": {"Vzz_1e21_V_per_m2": 13.1, "asymmetry": 0.0, "Vzz_axis": "along c", "isotope": "209Bi", "quadrupole_coupling_size_MHz": 134, "highest_NQR_line_MHz": 22.3}}}, "ground_state": {"method": "r²SCAN+rVV10", "program": "dft", "energy_above_hull_meV_per_atom": 11, "magnetic_order": "none"}, "notes_on_the_results": {"notes": ["By Löwdin's projections, Bi1's p orbital along the axis of Vzz holds 1.48 electrons, and the two across it 0.96 each on average; Bi2's p orbital along the axis of Vzz holds 1.47 electrons, and the two across it 1.49 each on average. These counts move charge from anions to cations, so they compare only between sites with like neighbours, and to about 0.03 electron. In our tests such counts followed large changes of a gradient, but not always those of about 10%.", "At Sr and Mg, a coarser mesh of k-points may change the gradient by up to a quarter, or by 0.04 × 10²¹ V/m² where it is small.", "The remaining notes are on the crystal's structure and ground state.", "Spin–orbit coupling takes the ground state's density of states at the Fermi level from 0.23 to 0.31 per eV per atom."]}, "run_times": {"this_property": ["r²SCAN+rVV10 single point with electric field gradients, 2 runs (8 atoms, 800 eV cutoff): 25 s (726 k-points) and 42 s (1,568 k-points) on 16 vCPUs (AMD EPYC).", "r²SCAN+rVV10 single point (8 atoms, 384 k-points): 29 s on 4 vCPUs (AMD EPYC).", "Together these used 20 vCPU-minutes."]}}